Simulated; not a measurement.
{"title": "Diffusion of Sc through RuTi, by Ti vacancies", "series": ["Guests in RuTi, on the Ti site", "Sc in intermetallic compounds, on a host atom's site"], "method": "Plane-wave PAW DFT in our DFT code, in a neutral periodic cell of the ideal crystal, of fixed size, at 0 K, with no zero-point energy or spin–orbit coupling. The learned potential PET-OMat-S 1.0 proposed starting structures, and gives none of the values. r²SCAN relaxed them with quicker settings: a 2×2×2 k-mesh, a smearing of 0.2 eV, coarser grids, larger cores for a host's late metals, and plane waves that fade out around 390 eV. r²SCAN's energies are single points at those structures, on a 5×5×5 mesh (interpolated from a coarser one) with that cutoff at 450 eV and a search for lower electronic and magnetic states, and are extrapolated from a smearing of 0.1 eV to none. PBEsol, RPBE and optB86b-vdW gave single points on the coarse mesh, with spin only where r²SCAN has moments and with those structures stretched to each one's own lattice, and take r²SCAN's correction for the mesh.", "search": "The potential found 8 forms and tried 38 paths between them. r²SCAN then made 9 relaxations, screened the saddles that could matter by single points, and made 2 climbing-image elastic bands, from bent starts. No saddle's vibrations were calculated. The search allows one vacancy, within 5.6 Å of the guest, and at most one host atom on a wrong site, so it leaves out clusters of vacancies. This is diffusion through the perfect lattice, while in a real film grain boundaries are often much faster.", "definitions": "The migration barrier is the highest saddle of the lowest path found on which the guest can travel without end, over the defect's lowest form. The pair has to travel as a whole, so the vacancy must also get round the guest, or leave it and come back. A binding energy is positive where the two attract. The activation energies are the highest saddle over the lone guest on its site, with and without the cost of making the vacancy, and hold at low temperature while few guests are paired. But where a vacancy costs less than the binding energy, most guests on these sites are paired in equilibrium, so the one with equilibrium vacancies counts from the pair, and equals the migration barrier. Clusters aren't allowed for. A guest that prefers another sort of site has to pay that difference too. A removed host atom goes to a reservoir at either of two limits. Each is where the host meets that pure element (hexagonal close-packed Ru; hexagonal close-packed Ti) or, if that comes first, where the other element's vacancies cost nothing. Each method has its own limits, which are named as in r²SCAN. These are outer bounds, which ignore antisites, the host's other compounds and any that the guest would form. A relaxation volume is by how much the defect would swell a free crystal, and directions are on the conventional cell's three axes.", "known_errors": "Against measurements, the main method's activation energies with equilibrium vacancies, taken at a pure element's chemical potential or midway between the two and not at these records' narrower limits, were 51% off on average (2.25 eV, and at worst 101% too high, for Mo in MoSi₂) for 10 cases in TiC, ZrC, NbC, NiAl, MoSi₂, TiSi₂, CoSi₂ and TiN, and 9 were too high. That misses our mark for the values. The other functionals erred alike. The cell's size and the search's limits explain a part. The rest, which wasn't tested, is probably that real samples are off stoichiometry, and diffuse by clusters of defects or along boundaries. So diffusion in a real film may be many decades faster. The barrier wasn't checked apart from the other terms. In tests, a final mesh 1.6 times as dense moved 9 barriers by 0.01 eV on average (0.4% of their size, and 0.03 eV at most), and 21 vacancies' formation energies by 0.03 eV on average (1.4% of their size, and 0.13 eV at most). Cells of twice the size moved 14 barriers by 0.09 eV on average (3.0% of their size, and 0.39 eV at most), and 12 vacancies' formation energies by 0.07 eV on average (2.3% of their size, and 0.29 eV at most). VASP in our DFT code's place moved 7 barriers by 0.01 eV on average (0.3% of their size, and 0.02 eV at most), and 4 vacancies' formation energies by 0.01 eV on average (0.3% of their size, and 0.02 eV at most). The search can miss a lower path or form. Of 53 routes that a test searched again, twice as hard and with other potentials, 4 ended with a saddle or a resting form over 0.1 eV lower, and 2 with one that much higher, by up to 23% of the barrier. Binding energies are less sure in proportion. The denser mesh moved 7 of them by 0.03 eV on average (9% of their size, and 0.06 eV at most), and the larger cells moved 10 by 0.04 eV (10%, and 0.14 eV at most).", "doubts": ["Some of these results are doubtful; see the notes after them."], "host": {"name": "RuTi", "structure": "CsCl type", "space_group": "Pm-3m (221)", "r²SCAN lattice constants, Å": [3.066, 3.066, 3.066], "r²SCAN bulk modulus, GPa": 229, "supercell": "108 sites, at least 13.01 Å from their images", "formation energy, eV per atom": {"r²SCAN": -0.85, "PBEsol": -0.75, "RPBE": -0.74, "optB86b-vdW": -0.76}, "r²SCAN mean Bader charges, e": {"Ru": -1.45, "Ti": 1.45}, "r²SCAN chemical potentials, in eV from the pure elements'": {"Ru-rich": {"Ru": 0.0, "Ti": -1.7}, "Ti-rich": {"Ru": -1.7, "Ti": 0.0}}}, "values": {"migration barrier, eV": {"r²SCAN": 2.58, "PBEsol": 2.59, "RPBE": 2.39, "optB86b-vdW": 2.52}, "vacancy's formation energy, eV": {"against pure Ti": {"r²SCAN": 3.86, "PBEsol": 3.66, "RPBE": 3.38, "optB86b-vdW": 3.44}, "Ru-rich": {"r²SCAN": 2.16, "PBEsol": 2.15, "RPBE": 1.9, "optB86b-vdW": 1.91}, "Ti-rich": {"r²SCAN": 3.86, "PBEsol": 3.66, "RPBE": 3.38, "optB86b-vdW": 3.44}}, "activation energy with equilibrium vacancies, eV": {"Ru-rich": {"r²SCAN": 4.81, "PBEsol": 4.85, "RPBE": 4.37, "optB86b-vdW": 4.53}, "Ti-rich": {"r²SCAN": 6.51, "PBEsol": 6.36, "RPBE": 5.85, "optB86b-vdW": 6.06}}, "binding energy of the lowest pair, eV": {"r²SCAN": -0.07, "PBEsol": -0.11, "RPBE": -0.08, "optB86b-vdW": -0.1}, "activation energy at a fixed concentration of vacancies, eV": {"r²SCAN": 2.65, "PBEsol": 2.7, "RPBE": 2.47, "optB86b-vdW": 2.62}, "r²SCAN binding energy of a pair 5.31 Å apart, partly with the quicker settings, eV": -0.13, "the path's highest hop that moves the guest": {"in which": "the guest moves 2.82 Å", "its top over the lowest pair, eV": {"r²SCAN": 2.13, "PBEsol": 2.15, "RPBE": 1.99, "optB86b-vdW": 2.11}}, "directions": "That barrier is for travel in all three dimensions.", "agreement": "r²SCAN, PBEsol, RPBE and optB86b-vdW put the migration barrier from 2.39 to 2.59 eV, a spread of 8% of r²SCAN's value."}, "rates": {"about": "Each is log₁₀ of a rate in s⁻¹, as ν exp(−E/kT) with that functional's energy. ν is 5.6 THz, the frequency in a sine-shaped well of the limiting hop's r²SCAN height, length and mass. That leaves out the entropy and the number of equivalent hops, which can add two or more decades, and an error of 0.1 eV is 0.75 decades at 400 °C.", "one pair's passages over the highest saddle": {"100 °C": {"r²SCAN": -22.1, "PBEsol": -22.2, "RPBE": -19.5, "optB86b-vdW": -21.2}, "400 °C": {"r²SCAN": -6.6, "PBEsol": -6.6, "RPBE": -5.1, "optB86b-vdW": -6.1}, "800 °C": {"r²SCAN": 0.6, "PBEsol": 0.6, "RPBE": 1.5, "optB86b-vdW": 0.9}}}, "the lowest form, in r²SCAN": {"form": "The guest is on a site of Ti, 0.12 Å from its centre. Empty site: Ti (2.9 Å from the guest).", "guest's nearest atoms' distances, Å": {"Ru": [2.66, 2.66, 2.67, 2.67, 2.76, 2.76, 2.76, 2.76], "Ti": [3.07, 3.07, 3.07, 3.07, 3.17]}, "guest's Bader charge, e": 1.49, "guest's Bader volume, Å³": 9.5, "guest's moment, μB": 0.0, "relaxation volume, Å³": -2.3, "atoms around the guest (x y z from it, Å)": "Ru -1.59 -1.42 1.59; Ru -1.59 -1.42 -1.59; Ru 1.59 -1.42 -1.59; Ru 1.59 -1.42 1.59; Ru -1.55 1.67 -1.55; Ru -1.55 1.67 1.55; Ru 1.55 1.67 -1.55; Ru 1.55 1.67 1.55; Ti 0.00 0.11 -3.07; Ti -3.07 0.11 0.00; Ti 0.00 0.11 3.07; Ti 3.07 0.11 0.00; Ti 0.00 3.17 0.00"}, "the highest saddle, in r²SCAN": {"on a hop in which": "an atom of Ti moves 2.87 Å", "that atom's nearest atoms' distances, Å": {"Ru": [2.36, 2.36, 2.36, 2.37]}, "guest's nearest atoms' distances, Å": {"Ru": [2.67, 2.68, 2.69, 2.69, 2.74, 2.74, 2.75, 2.75], "Ti": [3.06, 3.09, 3.1, 3.1, 3.14, 3.35]}, "guest's Bader charge, e": 1.5, "guest's Bader volume, Å³": 9.4, "guest's moment, μB": 0.0, "relaxation volume, Å³": 2.8, "atoms around the guest (x y z from it, Å)": "Ru -1.59 -1.47 1.57; Ru 1.59 -1.47 1.57; Ru -1.71 -1.35 -1.58; Ru 1.71 -1.35 -1.58; Ru 1.55 1.64 1.55; Ru -1.55 1.64 1.55; Ru -1.55 1.65 -1.56; Ru 1.55 1.65 -1.56; Ti 0.00 0.06 3.06; Ti 0.00 0.01 -3.09; Ti 3.10 0.09 0.01; Ti -3.10 0.10 0.02; Ti 0.00 3.14 0.00; Ti -0.01 -2.98 -1.53"}, "path": {"about": "Energies here are r²SCAN's with the quicker settings, over form A, which is the lowest with the final ones. These hops can be repeated without end, and each round advances the guest by 2.17 Å along [0 1 1] on average.", "forms": {"A": {"energy, eV": 0.0, "form": "The guest is on a site of Ti, 0.12 Å from its centre. Empty site: Ti (2.9 Å from the guest)."}, "B": {"energy, eV": 0.03, "form": "The guest is on a site of Ti, 0.01 Å from its centre. Empty site: Ti (4.3 Å from the guest)."}}, "hops": [{"from": "A", "to": "B", "in which": "an atom of Ti moves 2.87 Å", "top, eV": 2.59}, {"from": "B", "to": "A", "in which": "an atom of Ti moves 2.87 Å", "top, eV": 2.59}, {"from": "A", "to": "A", "in which": "the guest moves 2.82 Å", "top, eV": 2.11}]}, "notes_on_the_results": {"doubts": ["A host atom's hop limits the path, and atoms can take wrong sites well under its top. Cycles with two host atoms on wrong sites weren't tried, so the barrier is an upper bound."]}, "run_times": ["r²SCAN relaxation of the perfect supercell, in our DFT code (108 atoms): 68 s on 16 vCPUs (AMD EPYC).", "r²SCAN single points at the full cutoff, on the fine mesh with a search for lower electronic states, and on the coarse mesh, in our DFT code, 2 runs (107 to 108 atoms): 961 to 984 s each on 16 vCPUs (AMD EPYC).", "single points in PBEsol, RPBE, optB86b-vdW, in our DFT code, 2 runs (107 to 108 atoms): 192 to 217 s each on 8 vCPUs (AMD EPYC).", "relaxations of a reference crystal or molecule in each functional, in our DFT code, 8 runs (2 atoms): 6 to 20 s each on 8 vCPUs (AMD EPYC).", "a search for forms and paths with the learned potential PET-OMat-S 1.0, which only proposes structures (107 atoms): 400 s on 8 vCPUs (AMD EPYC).", "a stretch of the search for the lowest path, which is many r²SCAN relaxations and elastic bands, in our DFT code (107 atoms): 61 s on one H100.", "r²SCAN single points at the full cutoff, on the fine mesh with a search for lower electronic states, and on the coarse mesh, in our DFT code, 5 runs (107 to 108 atoms): 40 to 49 s each on one H100.", "single points in PBEsol, RPBE, optB86b-vdW, in our DFT code, 2 runs (107 to 108 atoms): 12 to 31 s each on one H100.", "a search for single sites' forms with the learned potential PET-OMat-S 1.0, which only proposes structures, 2 runs (107 to 108 atoms): 40 to 243 s each on 4 vCPUs (AMD EPYC).", "r²SCAN relaxations of one site, in our DFT code, 2 runs (107 to 108 atoms): 118 to 157 s each on 8 vCPUs (AMD EPYC, AMD EPYC 9755)."]}